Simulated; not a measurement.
{"formula": "Pb2TiF8", "space_group": "C2/m", "property": "spin–orbit splittings at the band edges", "method": {"name": "r²SCAN with spin–orbit coupling", "program": "dft", "known_error": "In our tests on 11 semiconductors with no atom heavier than tellurium, r²SCAN's split-off energies were typically 5% under the measured ones (in Carrier and Wei, arXiv:cond-mat/0403409), while its gaps are usually too narrow, and its spin splittings have had only one test against measurement (Sakano et al., arXiv:1205.3005)."}, "notes": ["The bands, and so the gap, were made self-consistent with spin–orbit coupling, with no atom moved.", "The crystal has an inversion, which with time reversal keeps every level twofold, so no band's spins are split.", "Coordinates of k are in the reciprocal axes of the conventional cell.", "The remaining notes are on the crystal's structure and ground state.", "The gap of a halide in r²SCAN is typically 25 to 35% too narrow, by our tests."], "values": {"r²SCAN_gap_without_the_coupling_eV": 3.51, "r²SCAN_gap_with_the_coupling_eV": 3.5, "valence_top_at": "zone-boundary point k = (1, 0, −0.5)", "conduction_bottom_at": "zone-boundary point k = (1, 0, −0.5)", "valence_spin_splitting_meV": 0, "valence_spin_splitting_coefficient_α_eV_Å": 0, "conduction_spin_splitting_meV": 0, "conduction_spin_splitting_coefficient_α_eV_Å": 0}, "structure": {"cell": {"a": 10.327, "b": 7.559, "c": 4.768, "beta": 109.07}, "sites": [["Pb", "4i", 0.3416, 0, 0.6532], ["Ti", "2a", 0, 0, 0], ["F", "4i", 0.1171, 0, 0.7805], ["F", "4i", 0.417, 0, 0.1854], ["F", "8j", 0.1119, 0.176, 0.2459]], "relaxed_in": "r²SCAN", "starting_structure": "a calculated one from the Alexandria database"}, "ground_state": {"method": "r²SCAN", "program": "dft", "energy_above_hull_meV_per_atom": 0, "magnetic_order": "none"}, "notes_on_the_results": {"notes": ["Without the coupling, neither edge is a threefold level that lies clear of the other bands, so no split-off energy is given."]}, "run_times": {"this_property": ["r²SCAN+SOC single point with band energies (11 atoms, 60 k-points, with a search for the band edges over many further k-points): 15 s on 16 vCPUs (Intel Xeon)."]}}